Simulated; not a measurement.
{"formula": "Sn6TaOF15", "space_group": "Cc", "property": "electric field gradients and quadrupole couplings", "method": {"name": "r²SCAN", "program": "dft", "known_error": "In our tests on 74 crystals, 83 quadrupole couplings of various elements lay typically 10% from the measured ones, and within 25% four times in five, though small ones can be far off."}, "notes": ["The gradients are for atoms at rest. Vzz is the tensor's principal value of largest size. A coupling is the size of eQVzz/h, for the isotope's tabulated quadrupole moment Q (Stone, IAEA, INDC(NDS)-0833, 2021). A site's number counts its element's sites in the structure's order.", "Spin–orbit coupling is left out, which can move the gradients at and beside Sn and Ta. In our tests it moved some heavy elements' by next to nothing, and Bi's in Bi₂Se₃ by over half.", "The remaining notes are on the crystal's structure and ground state.", "In a wide-gap oxide of Ti, V, Nb, Ta, Mo or W, the gap in r²SCAN is typically 0 to 15% below the measured edge of absorption, by our tests."], "caution": "Some of these results are doubtful; see the notes after them.", "values": {"sites": {"Sn1": {"Vzz_1e21_V_per_m2": -18.8, "asymmetry": 0.17}, "Sn2": {"Vzz_1e21_V_per_m2": -20.9, "asymmetry": 0.16}, "Sn3": {"Vzz_1e21_V_per_m2": -20.4, "asymmetry": 0.22}, "Sn4": {"Vzz_1e21_V_per_m2": -23.5, "asymmetry": 0.2}, "Sn5": {"Vzz_1e21_V_per_m2": -24.8, "asymmetry": 0.38}, "Sn6": {"Vzz_1e21_V_per_m2": -19.0, "asymmetry": 0.05}, "Ta": {"Vzz_1e21_V_per_m2": -15.3, "asymmetry": 0.24, "isotope": "181Ta", "quadrupole_coupling_size_MHz": 1173, "highest_NQR_line_MHz": 250}, "O": {"Vzz_1e21_V_per_m2": 2.7, "asymmetry": 0.56, "Vzz_axis": "at 84° to its shortest bond (to Ta)", "isotope": "17O", "quadrupole_coupling_size_MHz": 1.67, "highest_NQR_line_MHz": 0.476}, "F1": {"Vzz_1e21_V_per_m2": 7.22, "asymmetry": 0.91}, "F2": {"Vzz_1e21_V_per_m2": 9.51, "asymmetry": 0.44}, "F3": {"Vzz_1e21_V_per_m2": 8.79, "asymmetry": 0.21}, "F4": {"Vzz_1e21_V_per_m2": 5.4, "asymmetry": 0.48}, "F5": {"Vzz_1e21_V_per_m2": 4.73, "asymmetry": 0.26}, "F6": {"Vzz_1e21_V_per_m2": 5.32, "asymmetry": 0.41}, "F7": {"Vzz_1e21_V_per_m2": 4.77, "asymmetry": 0.23}, "F8": {"Vzz_1e21_V_per_m2": 5.01, "asymmetry": 0.56}, "F9": {"Vzz_1e21_V_per_m2": 8.93, "asymmetry": 0.23}, "F10": {"Vzz_1e21_V_per_m2": 9.34, "asymmetry": 0.44}, "F11": {"Vzz_1e21_V_per_m2": 8.46, "asymmetry": 0.66}, "F12": {"Vzz_1e21_V_per_m2": 9.64, "asymmetry": 0.15}, "F13": {"Vzz_1e21_V_per_m2": 9.1, "asymmetry": 0.46}, "F14": {"Vzz_1e21_V_per_m2": 8.03, "asymmetry": 0.6}, "F15": {"Vzz_1e21_V_per_m2": 9.89, "asymmetry": 0.11}}}, "structure": {"cell": {"a": 18.861, "b": 8.009, "c": 10.88, "beta": 91.55}, "sites": [["Sn", "4a", 0, 0.0783, 0], ["Sn", "4a", 0.0602, 0.4172, 0.3469], ["Sn", "4a", 0.1297, 0.1861, 0.7277], ["Sn", "4a", 0.2817, 0.1798, 0.3982], ["Sn", "4a", 0.3563, 0.4077, 0.7776], ["Sn", "4a", 0.4143, 0.0757, 0.1255], ["Ta", "4a", 0.1992, 0.33, 0.0463], ["O", "4a", 0.1434, 0.3506, 0.9086], ["F", "4a", 0.0393, 0.3512, 0.7493], ["F", "4a", 0.0556, 0.1295, 0.5712], ["F", "4a", 0.0709, 0.0278, 0.8365], ["F", "4a", 0.149, 0.4971, 0.6338], ["F", "4a", 0.1433, 0.1655, 0.1283], ["F", "4a", 0.2629, 0.3235, 0.2031], ["F", "4a", 0.2591, 0.1565, -0.0154], ["F", "4a", 0.2689, 0.5054, 0.4999], ["F", "4a", 0.3402, 0.0226, 0.2904], ["F", "4a", 0.3567, 0.1315, 0.5491], ["F", "4a", 0.3672, 0.3497, 0.3619], ["F", "4a", 0.4248, 0.4954, 0.1531], ["F", "4a", 0.444, 0.3808, 0.9035], ["F", "4a", 0.4649, 0.1217, 0.7244], ["F", "4a", 0.4924, 0.0078, 0.4772]], "relaxed_in": "r²SCAN", "starting_structure": "a guess, made by putting other elements into another crystal's structure, and relaxing or resizing it with learned potentials"}, "ground_state": {"method": "r²SCAN", "program": "dft", "energy_above_hull_meV_per_atom": 0, "magnetic_order": "none"}, "notes_on_the_results": {"notes": ["By Löwdin's projections, O's p orbital along the axis of Vzz holds 1.60 electrons, and the two across it 1.65 each on average. These counts move charge from anions to cations, so they compare only between sites with like neighbours, and to about 0.03 electron. In our tests an imbalance of under 0.2 electron followed the gradient poorly.", "Where the asymmetry is near 1, Vzz's sign and axis say little."]}, "run_times": {"this_property": ["r²SCAN single point with electric field gradients (46 atoms, 50 k-points): 46 s on 16 vCPUs (AMD EPYC).", "r²SCAN single point (46 atoms, 50 k-points): 65 s on 16 vCPUs (AMD EPYC).", "Together these used 30 vCPU-minutes."]}}